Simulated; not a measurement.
{"formula": "LaMnAlGe2", "space_group": "I-4m2", "property": "plasma frequency and Fermi velocity", "method": {"name": "r²SCAN", "program": "The DFT code and BoltzTraP2 26.3.1", "known_error": "In our tests on 28 metals, its plasma frequencies missed the measured ones by 13% in the median and were mostly too high, most of all in the magnets Fe and FeSn, at 1.7 and 2.6 times the measured."}, "notes": ["BoltzTraP2 interpolated the bands from 654 irreducible k-points. The sums over the Fermi surface are at 300 K, without spin–orbit coupling. The plasma frequency is Drude's, unscreened. All electrons are taken to have one mean free path λ, which isn't calculated. Correlations that make electrons heavier are left out.", "These are the figures of the magnetic order that is given, and can change much with that order.", "The remaining notes are on the crystal's structure and ground state.", "r²SCAN can give a metal moments that are too large, or that the real one lacks, and can choose the wrong order."], "caution": "Some of these results are doubtful; see the notes after them.", "values": {"plasma_frequency_eV": 1.3, "rms_fermi_velocity_1e5_m_per_s": 2.84, "resistivity_times_mean_free_path_1e-16_ohm_m2": 91.2, "lowest_plasma_frequency_eV": 1.06, "highest_plasma_frequency_eV": 1.41, "resistivity_times_mean_free_path_along_best_axis_1e-16_ohm_m2": 73.2, "resistivity_times_mean_free_path_along_worst_axis_1e-16_ohm_m2": 179}, "structure": {"cell": {"a": 4.149, "c": 11.517}, "sites": [["La", "2a", 0, 0, 0], ["Mn", "2c", 0, 0.5, 0.25], ["Al", "2d", 0, 0.5, 0.75], ["Ge", "4e", 0, 0, 0.3835]], "relaxed_in": "r²SCAN", "starting_structure": "a calculated one from the Alexandria database"}, "ground_state": {"method": "r²SCAN", "program": "dft", "energy_above_hull_meV_per_atom": 0, "magnetic_order": "antiferromagnetic"}, "notes_on_the_results": {"notes": ["The plasma frequency is 1.41 eV in the ab plane and 1.06 along c, with a root mean square of 1.30. On their own k-mesh, these sums have 0.16 states per eV and atom at the Fermi level.", "The resistivity times λ is 73.2 × 10⁻¹⁶ Ω m² in the ab plane and 179 along c, with a harmonic mean of 91.2.", "In this method it has few carriers, whose number rests on a slight overlap of the bands, so these figures are only rough."]}, "run_times": {"this_property": ["r²SCAN single point with band energies, 7 runs (10 atoms, 432 k-points, spin-polarised): from 18 s (bands at 50 k-points) to 57 s (bands at 654 k-points) on 16 vCPUs (AMD EPYC), summing to 4.5 min.", "BoltzTraP2, band interpolation and Boltzmann transport, 4 runs (10 atoms, 8 bands): from 3 s (50 irreducible k-points) to 5 s (654 irreducible k-points) on 4 vCPUs (Intel Xeon), summing to 15 s.", "Together these used 74 vCPU-minutes."]}}